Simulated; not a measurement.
{"formula": "CaNi2O4", "space_group": "P2/c", "property": "a calculation that gave no result", "of": {"calculation": "magnetocrystalline anisotropy", "settings": {"functional": "r2SCAN", "self-consistent": false}}, "method": {"name": "magnetocrystalline anisotropy, for the crystal as relaxed in r²SCAN+U (U = 2.4 eV on Ni)", "program": "dft"}, "notes": ["The remaining notes are on the crystal's structure and ground state.", "In our tests on oxides, the gap in r²SCAN with a U missed measured ones by 0.5 eV on average, and was about as often too wide as too narrow.", "r²SCAN+U can choose the wrong magnetic order, or give one to a crystal that really has none.", "With a U, an order of the d orbitals can distort a crystal far more than it really does."], "caution": "The crystal's structure or ground state is in some doubt; see the notes after the results.", "structure": {"cell": {"a": 5.841, "b": 4.939, "c": 11.923, "beta": 114.74}, "sites": [["Ca", "2e", 0, 0.1367, 0.25], ["Ca", "2f", 0.5, 0.5277, 0.25], ["Ni", "2a", 0, 0, 0], ["Ni", "2d", 0.5, 0, 0], ["Ni", "4g", 0.2415, 0.4962, 0.9915], ["O", "4g", 0.1161, 0.3222, 0.0987], ["O", "4g", 0.1967, 0.1741, 0.9033], ["O", "4g", 0.3019, 0.1838, 0.586], ["O", "4g", 0.3861, 0.3276, 0.3969]], "relaxed_in": "r²SCAN+U (U = 2.4 eV on Ni)", "starting_structure": "a calculated one from the Materials Project"}, "ground_state": {"method": "r²SCAN+U", "program": "dft", "energy_above_hull_meV_per_atom": 7, "magnetic_order": "ferrimagnetic", "kind_of_order_is_decided_in_this_method": false}, "notes_on_the_results": {"notes": ["The anisotropy is not settled, since second variation couldn't be solved, and self-consistent runs alone aren't made for an order of so low a symmetry. The finest k-mesh has 64 points, with a smearing of 0.05 eV.", "The remaining notes are on the crystal's structure and ground state.", "The crystal's relaxation began in space group Pmmn with 28 atoms in the primitive cell, and didn't keep that symmetry.", "The magnetic order is undecided, since the lowest states are too close to rank with confidence.", "The gap depends on the order: in r²SCAN+U and on the same k-points, another state, with a net moment of 1.5 μB per formula unit, has a gap that is 0.25 eV narrower.", "Against the structure on which the magnetic orders were first compared, the lowest one's relaxation strains the crystal by up to 4.4% and shifts atoms by up to 0.27 Å."]}, "run_times": {"this_calculation": ["r²SCAN single point with force-theorem magnetic anisotropy, stopped by an error (28 atoms, 64 k-points, spin-polarised): 92 s on 16 vCPUs (AMD EPYC).", "r²SCAN single point (28 atoms, 64 k-points, spin-polarised): 52 s on 16 vCPUs (AMD EPYC).", "pymatgen, Ewald sums of magnetic dipoles: 2 s on 4 vCPUs (AMD EPYC).", "Together these used 39 vCPU-minutes."]}}